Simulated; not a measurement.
{"formula": "La4B2CI5", "space_group": "C2/m", "property": "plasma frequency and Fermi velocity", "method": {"name": "r²SCAN+rVV10", "program": "The DFT code and BoltzTraP2 26.3.1", "known_error": "In our tests on 28 metals, its plasma frequencies missed the measured ones by 13% in the median and were mostly too high, most of all in the magnets Fe and FeSn, at 1.7 and 2.6 times the measured."}, "notes": ["BoltzTraP2 interpolated the bands from 551 irreducible k-points. The sums over the Fermi surface are at 300 K, without spin–orbit coupling. The plasma frequency is Drude's, unscreened. All electrons are taken to have one mean free path λ, which isn't calculated. Correlations that make electrons heavier are left out."], "caution": "Some of these results are doubtful; see the notes after them.", "values": {"plasma_frequency_eV": 1.52, "rms_fermi_velocity_1e5_m_per_s": 5.1, "resistivity_times_mean_free_path_1e-16_ohm_m2": 116, "lowest_plasma_frequency_eV": 0.06, "highest_plasma_frequency_eV": 2.62, "resistivity_times_mean_free_path_along_best_axis_1e-16_ohm_m2": 39.1, "resistivity_times_mean_free_path_along_worst_axis_1e-16_ohm_m2": null}, "structure": {"cell": {"a": 23.518, "b": 4.277, "c": 18.871, "beta": 125.72}, "sites": [["La", "4i", 0.0049, 0, 0.5924], ["La", "4i", 0.0116, 0, 0.8734], ["La", "4i", 0.3426, 0, 0.3955], ["La", "4i", 0.3693, 0, 0.8972], ["B", "4g", 0, 0.1851, 0], ["B", "4i", 0.4964, 0, 0.0493], ["C", "4i", 0.4636, 0, 0.4758], ["I", "4i", 0.1615, 0, 0.2582], ["I", "4i", 0.1617, 0, 0.4794], ["I", "4i", 0.1792, 0, 0.7504], ["I", "4i", 0.1811, 0, 0.0172], ["I", "4i", 0.4836, 0, 0.2635]], "relaxed_in": "r²SCAN+rVV10", "starting_structure": "a calculated one from the Materials Project"}, "ground_state": {"method": "r²SCAN+rVV10", "program": "dft", "energy_above_hull_meV_per_atom": 3, "magnetic_order": "none"}, "notes_on_the_results": {"notes": ["The plasma frequency is 2.62 eV along b, 0.24 at 2° from a and 0.06 at 2° from the normal to the ab plane, with a root mean square of 1.52. On their own k-mesh, these sums have 0.11 states per eV and atom at the Fermi level.", "The resistivity times λ is 39.1 × 10⁻¹⁶ Ω m² along b, 2800 along a and 50000 normal to the ab plane, with a harmonic mean of 116. A product of over 999 isn't given as a value, since it is only rough, and the k-mesh's noise can make it far too low.", "A plasma frequency under 0.2 eV may be mostly the k-mesh's noise.", "Its free electrons move almost only along one direction. Such a metal often opens a gap by a Peierls distortion, which needs a larger cell or less symmetry than the relaxation allows."]}, "run_times": {"this_property": ["r²SCAN+rVV10 single point with band energies, 7 runs (24 atoms, 81 k-points): from 38 s (bands at 34 k-points) to 3.0 min (bands at 551 k-points) on 16 vCPUs (AMD EPYC), summing to 14 min.", "BoltzTraP2, band interpolation and Boltzmann transport, 4 runs (24 atoms, 6 bands): from 3 s (34 irreducible k-points) to 4 s (551 irreducible k-points) on 4 vCPUs (AMD EPYC), summing to 13 s.", "Together these used 3.7 vCPU-hours."]}}